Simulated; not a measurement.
{"material": "amorphous Ta₉₅Hf₅ oxide", "family": "amorphous high-κ oxides", "design": {"base": "Ta", "second": "Hf", "second_percent": 5, "third": null, "third_percent": 0, "fourth": null, "fourth_percent": 0, "nitrogen": 0}, "nominal_atomic_percent": {"Hf": 1.44, "O": 71.22, "Ta": 27.34}, "method": "One cell of this glass, which learned potentials quenched from the melt and DFT then relaxed. One cell's values scatter about the glass's. Springs kept the hot anions from pairing. So fast a quench leaves more disorder than a real glass has, and the composition may really crystallise or unmix. VASP then calculated the cells in r²SCAN+rVV10 at one k-point, without spin. A cell counts as relaxed if no force is over 0.15 eV/Å. A learned potential proposes how the ions follow a strain or a field, and directions in which it slides are pinned. That can leave one cell's modulus a fifth too high. The moduli are Voigt's averages, an upper bound. Neighbours are counted within 1.32 times the cation's usual distance to its three nearest anions, and their means are over the cations. The mean bond length averages each kind of bond's median. The formation energy is from the elements' crystals and molecules, whose runs had their own cutoff and k-meshes, with no correction. The electrons' responses are plain r²SCAN's. The spectrum is of independent electrons on a finer mesh, with the empty bands raised by HSE06's shift. Tauc's line is fitted where α is 30,000 to 200,000 per cm, and no gap is given where it ends well below the cells' lowest transitions. The index is at 633 nm, from ε∞ in a finite field, with that spectrum's dispersion.", "check_against_measurements": {"summary": "Against measurements on dense films and bulk glasses of oxides and oxynitrides, this method's mean error, and its root-mean-square error in a change, were: density 1% low and 5% (45 cases); Young's modulus 18% low and 21% (29 cases); index 1% high and 3% (34 cases); dielectric constant κ 3% low and 37% (76 cases); Tauc gap 13% low and 23% (31 cases, and 1 with no value). Over amorphous materials of all sorts, they were 1% high and 2% for 50 bond lengths, and 1% high and 13% for 53 coordination numbers. No formation energy or thermal conductivity was compared.", "properties": {"density": {"bar": "met", "least_change_taken_as_resolved": "12%"}, "Young's modulus": {"bar": "missed, with an error in a change of 21% (23% among films), against a bar of 11% and 64% for predicting no change", "least_change_taken_as_resolved": "26%"}, "refractive index": {"bar": "missed, with an error in a change of 4.1% among films, against a bar of 3.5% and 19% for predicting no change", "least_change_taken_as_resolved": "7%"}, "dielectric constant κ": {"bar": "missed, with an error in a change of 37% (45% among films), against a bar of 15% and 90% for predicting no change", "least_change_taken_as_resolved": "57%"}, "Tauc gap": {"bar": "missed, with an error in a change of 23%, against a bar of 9% and 39% for predicting no change", "least_change_taken_as_resolved": "26%"}, "mean bond length": {"bar": "missed, with an error in a change of 2.7% among films, against a bar of 2% and 22% for predicting no change", "least_change_taken_as_resolved": "4%"}, "mean coordination number": {"bar": "missed, with an error in a change of 13% (15% among films), against a bar of 10% and 69% for predicting no change", "least_change_taken_as_resolved": "17%"}}}, "atoms_in_the_cell": {"Hf": 1, "O": 72, "Ta": 28}, "density_g_per_cm3": 7.398, "youngs_modulus_gpa": 86.767, "mean_coordination": 5.586, "mean_bond_length_angstrom": 1.945, "formation_energy_ev_per_atom": -3.048, "bulk_modulus_gpa": 72.781, "shear_modulus_gpa": 33.338, "failures": [], "structure_from_the_learned_potential": {"cubic_cell_side_angstrom": 11.329, "positions_angstrom": {"Hf": [[1.226, 2.91, 1.912]], "O": [[5.8, 10.092, 4.161], [8.927, 3.603, 3.926], [4.622, 1.004, 5.401], [9.102, 6.331, 2.573], [1.687, 0.908, 1.383], [3.337, 4.513, 5.931], [6.333, 10.187, 6.812], [3.685, 10.344, 0.598], [3.588, 7.823, 10.585], [8.711, 2.35, 1.464], [0.522, 9.882, 8.035], [2.863, 8.64, 2.225], [7.69, 4.87, 5.83], [6.25, 1.766, 7.825], [7.602, 3.806, 10.644], [3.758, 9.555, 5.766], [1.697, 6.316, 3.894], [8.462, 0.092, 8.04], [9.726, 9.455, 3.506], [1.243, 0.033, 5.22], [11.156, 3.494, 5.834], [11.128, 2.198, 3.216], [8.469, 6.423, 9.921], [5.186, 10.133, 9.294], [6.771, 4.701, 8.27], [10.319, 11.19, 9.972], [2.937, 0.188, 7.641], [8.727, 2.647, 6.925], [0.704, 8.823, 5.546], [4.867, 4.773, 10.222], [9.932, 4.915, 8.07], [10.082, 11.255, 1.343], [8.649, 6.981, 6.714], [3.416, 11.214, 3.461], [3.441, 2.713, 9.159], [2.088, 2.715, 3.828], [5.244, 7.871, 7.24], [0.947, 3.446, 8.446], [0.711, 10.126, 3.06], [2.821, 8.636, 8.324], [0.768, 9.978, 0.537], [10.212, 0.785, 4.78], [7.005, 6.023, 0.694], [0.05, 7.151, 8.081], [4.654, 1.356, 11.108], [2.392, 6.891, 6.473], [9.259, 8.401, 0.689], [2.427, 2.123, 6.131], [0.292, 4.671, 2.252], [4.628, 6.613, 1.673], [5.372, 3.701, 1.128], [10.197, 6.26, 4.752], [7.464, 1.151, 3.972], [4.075, 4.693, 3.609], [9.799, 2.579, 9.507], [1.403, 0.947, 9.866], [0.073, 7.637, 2.014], [4.806, 2.264, 3.311], [7.225, 7.791, 4.846], [0.151, 1.404, 7.226], [2.623, 3.53, 0.574], [9.861, 5.006, 0.269], [5.618, 3.31, 5.685], [5.92, 7.174, 9.637], [6.078, 0.244, 1.785], [11.136, 2.353, 0.444], [6.881, 5.433, 3.442], [6.971, 0.149, 10.251], [9.792, 9.954, 6.36], [5.861, 9.119, 0.595], [9.352, 8.69, 8.881], [4.629, 7.29, 4.679]], "Ta": [[6.596, 5.461, 10.004], [7.035, 3.427, 6.924], [10.841, 10.216, 4.858], [9.5, 6.751, 8.264], [9.13, 1.997, 3.311], [4.181, 8.304, 0.909], [3.898, 2.955, 4.903], [10.019, 10.275, 8.298], [5.691, 8.762, 5.53], [11.282, 6.216, 3.181], [10.492, 3.112, 7.75], [5.443, 5.084, 2.349], [8.252, 6.193, 4.692], [0.176, 0.455, 11.29], [1.98, 1.832, 8.322], [3.096, 11.243, 5.811], [4.126, 3.148, 10.933], [5.565, 11.019, 0.074], [3.198, 6.136, 5.005], [2.361, 10.529, 2.123], [0.587, 2.001, 5.088], [5.719, 0.603, 3.608], [9.283, 3.249, 11.2], [10.55, 9.461, 1.738], [8.796, 6.554, 0.737], [1.29, 8.269, 7.274], [4.589, 8.39, 8.908], [6.66, 0.025, 8.28]]}}, "structure_relaxed_by_dft": {"cubic_cell_side_angstrom": 11.282, "positions_angstrom": {"Hf": [[1.226, 2.903, 1.903]], "O": [[5.776, 10.041, 4.142], [8.914, 3.691, 3.938], [4.61, 0.996, 5.386], [9.077, 6.302, 2.583], [1.684, 0.913, 1.384], [3.356, 4.484, 5.929], [6.298, 10.132, 6.797], [3.669, 10.292, 0.597], [3.568, 7.754, 10.522], [8.645, 2.358, 1.503], [0.526, 9.847, 7.964], [2.829, 8.588, 2.229], [7.673, 4.867, 5.837], [6.201, 1.783, 7.814], [7.551, 3.786, 10.597], [3.73, 9.47, 5.75], [1.711, 6.303, 3.861], [8.431, 0.138, 7.975], [9.647, 9.396, 3.481], [1.207, 0.02, 5.219], [11.109, 3.484, 5.813], [11.069, 2.185, 3.198], [8.437, 6.4, 9.916], [5.161, 10.109, 9.275], [6.706, 4.689, 8.232], [10.282, 11.17, 9.915], [2.935, 0.174, 7.601], [8.695, 2.617, 6.865], [0.674, 8.763, 5.491], [4.812, 4.788, 10.182], [9.866, 4.892, 8.058], [10.021, 11.223, 1.31], [8.652, 6.975, 6.685], [3.364, 11.149, 3.485], [3.461, 2.705, 9.085], [2.073, 2.702, 3.806], [5.238, 7.796, 7.208], [0.949, 3.434, 8.397], [0.669, 10.113, 3.041], [2.815, 8.633, 8.275], [0.771, 9.936, 0.533], [10.141, 0.799, 4.774], [6.953, 5.971, 0.733], [0.078, 7.104, 8.078], [4.637, 1.336, 11.051], [2.405, 6.854, 6.441], [9.179, 8.378, 0.681], [2.41, 2.105, 6.101], [0.29, 4.65, 2.243], [4.575, 6.562, 1.67], [5.364, 3.652, 1.106], [10.208, 6.243, 4.757], [7.43, 1.2, 4.014], [4.048, 4.658, 3.587], [9.743, 2.554, 9.47], [1.425, 0.955, 9.836], [0.068, 7.619, 1.96], [4.769, 2.243, 3.265], [7.228, 7.752, 4.818], [0.131, 1.366, 7.219], [2.6, 3.53, 0.555], [9.824, 4.974, 0.275], [5.631, 3.278, 5.609], [5.925, 7.175, 9.619], [6.082, 0.244, 1.786], [11.084, 2.361, 0.445], [6.855, 5.395, 3.438], [6.985, 0.137, 10.218], [9.707, 9.897, 6.319], [5.844, 9.06, 0.628], [9.317, 8.682, 8.854], [4.64, 7.256, 4.629]], "Ta": [[6.559, 5.435, 9.96], [7.004, 3.407, 6.883], [10.77, 10.173, 4.83], [9.475, 6.746, 8.248], [9.082, 2.057, 3.344], [4.152, 8.254, 0.9], [3.879, 2.939, 4.877], [9.986, 10.265, 8.242], [5.694, 8.699, 5.508], [11.239, 6.207, 3.154], [10.437, 3.095, 7.73], [5.44, 5.05, 2.319], [8.262, 6.145, 4.662], [0.186, 0.466, 11.244], [1.991, 1.819, 8.272], [3.083, 11.164, 5.761], [4.107, 3.138, 10.876], [5.56, 10.962, 0.076], [3.213, 6.098, 4.962], [2.335, 10.463, 2.111], [0.58, 1.987, 5.066], [5.709, 0.608, 3.607], [9.233, 3.225, 11.171], [10.469, 9.426, 1.72], [8.744, 6.523, 0.728], [1.294, 8.221, 7.22], [4.573, 8.358, 8.872], [6.632, 0.039, 8.253]]}}, "run_times": ["melt and quench on the learned potential PET-MAD-S 1.6 (with VASP's single points, to correct its pressure), 6 runs (97 to 101 atoms): 2,884 to 8,196 s each on 4 vCPUs (AMD EPYC, Intel Xeon).", "r²SCAN+rVV10 relaxation in VASP, 6 runs (97 to 101 atoms): 329 to 1,320 s each on 16 vCPUs (AMD EPYC, Intel Xeon).", "r²SCAN response to a field in VASP, 4 runs (97 to 101 atoms): 1,518 to 3,167 s each on 16 vCPUs (AMD EPYC).", "r²SCAN+rVV10 force constants in VASP, 4 runs (97 to 101 atoms): 563 to 844 s each on 16 vCPUs (AMD EPYC).", "r²SCAN+rVV10 elastic constants in VASP, 6 runs (97 to 101 atoms): 601 to 1,693 s each on 16 vCPUs (AMD EPYC).", "HSE06 levels in VASP, 4 runs (97 to 101 atoms): 226 to 315 s each on 16 vCPUs (AMD EPYC).", "r²SCAN optical spectrum in VASP, 4 runs (97 to 101 atoms): 556 to 889 s each on 16 vCPUs (AMD EPYC)."]}